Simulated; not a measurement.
{"film": "amorphous Na₂Si₂O₅", "guest": "Co", "method": "Plane-wave PAW DFT in our DFT code, at Γ, in fixed periodic cells with one added atom of the guest. Many starts were proposed by a learned potential, and r²SCAN found every structure here, with a cutoff of 330 eV, coarse grids and a held total spin. Energies are single points at those structures, with a free spin and the program's search for lower electronic states, in r²SCAN, r²SCAN+rVV10 and PBEsol at 570 eV, and in HSE06 and DD-PBE0 at 510 eV. (The cutoffs are smooth, and the program's warnings quote their upper ends, 10% higher.) Another method may prefer another site, spin or path than r²SCAN's. DD-PBE0 is PBE0 with 1/ε∞ of exact exchange, here 0.44. A full shell with a wide gap was tested for a magnetic state only in r²SCAN. There is no spin–orbit coupling, and no thermal or zero-point term. A cell's highest filled and lowest empty Kohn–Sham levels are given where they lie at the guest, shifted for its images, which can put them outside the gap.", "cells": "The film is modelled by 6 periodic cells, with no surface, which were chosen from 8 for a low energy, a wide gap and few dangling bonds. First the learned potential PET-MAD-S 1.6 quenched them from the melt at a median rate of about 70 K/ps, with springs to keep hot anions from pairing. r²SCAN, in an earlier build of our DFT code, then aged each by keeping whichever of over 100 local disturbances lowered it, and r²SCAN+rVV10 relaxed it to zero stress. This record uses 2 of them.", "check_against_measurements": "We found no measured energy of solution or charge level to check these against. Ten ions' bonds in silica, two silicate glasses and As₂Se₃ were a mean of 3.7% from those in X-ray absorption, and mostly too long, which missed our mark of 3%. The measured ions have compensating charges nearby, which these lack, and six are in a glass of another composition.", "known_errors": "Cells scatter by a median 0.14 eV, and in 10 trials another seed's first search moved the stablest energy by a mean of 0.15 eV (each about 6% of a typical one), and at worst by 0.65 eV. In cells four times as large, 9 energies at charge +1 moved by a mean of 0.02 eV (about 1%), 16 at +2 by 0.10 eV (2%), and 10 at higher charges by 0.25 eV (5%), and at worst by 0.53 eV. About a tenth of charged sites have a potential that is centred away from the guest, and can be further off. VASP's r²SCAN, at the same structures, differed from 21 energies of solution by a mean of 0.04 eV (1.5%). A search twice as hard found a site over 0.1 eV lower for 16 of 81 charges, and ended that much higher for 3. Real films have rarer and deeper sites, and other defects, than a few small cells do, and their density may differ.", "film_alone": {"atoms_in_a_cell": {"Na": 24, "O": 60, "Si": 24}, "density_g_per_cm3": 2.49, "r²SCAN_permittivity_at_Γ_as_a_median_of_three_cells": {"static": 5.92, "optical": 2.27}, "gap_at_Γ_eV": {"r²SCAN": 4.28, "r²SCAN+rVV10": 4.16, "PBEsol": 3.69, "HSE06": 5.36, "DD-PBE0": 8.0}}, "definitions": "An energy of solution is that of moving one atom from its own crystal (ferromagnetic hcp Co, relaxed in each semilocal method on a dense mesh), or from the vacuum, to the lowest site found in a cell. Any electrons go to or from the middle of that method's gap. A real contact sets another Fermi level, and each eV higher adds the charge × 1 eV, so a negative energy needn't mean that the metal dissolves. A charge is the whole cell's, and needn't be the guest's oxidation state. Its images are corrected by Kumagai and Oba's scheme. Charges from −1 to +3 were tried. A learned potential relaxed over 100 starts in a cell, in its voids and its bonds, and at each charge r²SCAN relaxed the lowest few and some others. In cell 1 r²SCAN also started from low sites found there for Ru, Ti and Cu. In cell 2 r²SCAN also started from low sites found there for Mg, Cu and W. The guest replaces no atom, so a slow reaction with the film could end lower. A charge has values only if r²SCAN leaves no loose electron, hole or spin in the film in at least half of the cells, though the film's own bonds may take up or give a pair of electrons. A level under 0 or over the gap lies in a band. Two of the film's atoms count as bonded up to 0.33 Å over their covalent radii's sum, unless both are Si, Ge, B or P and they share two or more N, O or C neighbours. A bond is listed as broken or made only if their distance also changes by over 0.5 Å, and a metal's contacts with metals, Si or Ge aren't listed.", "stablest_charge_at_mid-gap": {"r²SCAN": "+2", "r²SCAN+rVV10": "+2", "PBEsol": "+2", "HSE06": "+2", "DD-PBE0": "+2"}, "references'_moments_μB": {"the_free_atom": 3.0, "an_atom_of_its_crystal": {"r²SCAN": 1.8, "r²SCAN+rVV10": 1.7, "PBEsol": 1.6}}, "mean_charge_levels_over_the_valence_edge_eV": {"r²SCAN": {"+3/+2": 0.11, "+2/+1": 2.76, "+1/0": 3.17, "0/−1": 3.32}, "r²SCAN+rVV10": {"+3/+2": 0.13, "+2/+1": 2.74, "+1/0": 3.14, "0/−1": 3.32}, "PBEsol": {"+3/+2": 0.23, "+2/+1": 2.23, "+1/0": 2.75, "0/−1": 3.05}, "HSE06": {"+3/+2": 0.46, "+2/+1": 3.95, "+1/0": 4.06, "0/−1": 4.27}, "DD-PBE0": {"+3/+2": 1.6, "+2/0": 5.87, "0/−1": 6.13}}, "methods_agree_on": {"the_stablest_charge": true, "the_sign_from_its_crystal": true, "the_sign_from_the_free_atom": true}, "by_charge": {"−1": {"mean_from_its_crystal_eV": {"r²SCAN": 3.65, "r²SCAN+rVV10": 3.68, "PBEsol": 4.35}, "mean_from_the_free_atom_eV": {"r²SCAN": -0.97, "r²SCAN+rVV10": -1.22, "PBEsol": -1.47, "HSE06": 0.18, "DD-PBE0": 1.18}, "r²SCAN_lowest_sites": {"cell 1": {"charge_correction_in_that_eV": 0.19, "film's_bonds_changed": {"broken": {"Na–O": 24, "Si–O": 2}, "made": {"Na–O": 20, "Si–O": 1}}, "neighbours_Å": "O 1.90, O 1.98, O 2.21", "guest's_Bader_charge_e": 0.68, "cell's_moment_μB": 2.0, "guest's_Hirshfeld_moment_μB": 1.91, "highest_filled_level": {"over_the_film's_valence_edge_eV": 3.53, "share_on_the_guest": 0.89}}, "cell 2": {"from_its_crystal_eV": 4.04, "charge_correction_in_that_eV": 0.23, "film's_bonds_changed": {"broken": {"Na–O": 23, "Si–O": 2}, "made": {"Na–O": 22, "Si–O": 1}}, "neighbours_Å": "O 1.90, O 1.99, Si 2.21, Na 3.11", "guest's_Bader_charge_e": 0.35, "cell's_moment_μB": 2.0, "guest's_Hirshfeld_moment_μB": 1.85, "highest_filled_level": {"over_the_film's_valence_edge_eV": 3.28, "share_on_the_guest": 0.82}}}}, "0": {"mean_from_its_crystal_eV": {"r²SCAN": 2.47, "r²SCAN+rVV10": 2.44, "PBEsol": 3.15}, "mean_from_the_free_atom_eV": {"r²SCAN": -2.16, "r²SCAN+rVV10": -2.46, "PBEsol": -2.67, "HSE06": -1.41, "DD-PBE0": -0.95}, "r²SCAN_lowest_sites": {"cell 1": {"film's_bonds_changed": {"broken": {"Na–O": 23, "Si–O": 2}, "made": {"Na–O": 20, "Si–O": 1}}, "neighbours_Å": "O 1.87, O 1.96, O 2.10, O 2.17", "guest's_Bader_charge_e": 1.31, "cell's_moment_μB": 3.0, "guest's_Hirshfeld_moment_μB": 2.64, "lowest_empty_level": {"over_the_film's_valence_edge_eV": 2.98, "share_on_the_guest": 0.86}}, "cell 2": {"from_its_crystal_eV": 2.67, "film's_bonds_changed": {"broken": {"Na–O": 4, "Si–O": 2}, "made": {"Na–O": 5, "Si–O": 1}}, "neighbours_Å": "O 1.86, O 1.89, O 2.16, Si 2.22, Na 2.78", "guest's_Bader_charge_e": 0.61, "cell's_moment_μB": 1.0, "guest's_Hirshfeld_moment_μB": 1.09, "highest_filled_level": {"over_the_film's_valence_edge_eV": 2.48, "share_on_the_guest": 0.82}}}}, "+1": {"mean_from_its_crystal_eV": {"r²SCAN": 1.44, "r²SCAN+rVV10": 1.37, "PBEsol": 2.24}, "mean_from_the_free_atom_eV": {"r²SCAN": -3.19, "r²SCAN+rVV10": -3.52, "PBEsol": -3.58, "HSE06": -2.79, "DD-PBE0": -2.7}, "r²SCAN_lowest_sites": {"cell 1": {"charge_correction_in_that_eV": 0.26, "film's_bonds_changed": {"broken": {"Na–O": 4}, "made": {"Na–O": 6}}, "neighbours_Å": "O 1.92, O 2.07, O 2.12, O 2.30", "guest's_Bader_charge_e": 0.75, "cell's_moment_μB": 2.0, "guest's_Hirshfeld_moment_μB": 1.9, "highest_filled_level": {"over_the_film's_valence_edge_eV": 2.7, "share_on_the_guest": 0.83}}, "cell 2": {"from_its_crystal_eV": 1.41, "charge_correction_in_that_eV": 0.22, "film's_bonds_changed": {"broken": {"Na–O": 7}, "made": {"Na–O": 6}}, "neighbours_Å": "O 1.89, O 1.97, O 2.07, Na 2.83", "guest's_Bader_charge_e": 0.72, "cell's_moment_μB": 2.0, "guest's_Hirshfeld_moment_μB": 2.02, "highest_filled_level": {"over_the_film's_valence_edge_eV": 2.34, "share_on_the_guest": 0.88}}}}, "+3": {"mean_from_its_crystal_eV": {"r²SCAN": 2.84, "r²SCAN+rVV10": 2.67, "PBEsol": 3.47}, "mean_from_the_free_atom_eV": {"r²SCAN": -1.78, "r²SCAN+rVV10": -2.23, "PBEsol": -2.35, "HSE06": -1.83, "DD-PBE0": -2.28}, "r²SCAN_lowest_sites": {"cell 1": {"charge_correction_in_that_eV": 2.25, "film's_bonds_changed": {"broken": {"Na–O": 22, "Si–O": 1}, "made": {"Na–O": 20, "Si–O": 1}}, "guest's_Bader_charge_e": 1.53, "cell's_moment_μB": 2.0, "guest's_Hirshfeld_moment_μB": 1.85, "lowest_empty_level": {"over_the_film's_valence_edge_eV": 0.03, "share_on_the_guest": 0.49}}, "cell 2": {"from_its_crystal_eV": 2.69, "charge_correction_in_that_eV": 1.99, "film's_bonds_changed": {"broken": {"Na–O": 27, "Si–O": 1}, "made": {"Na–O": 24, "Si–O": 1}}, "neighbours_Å": "O 1.81, O 1.82, O 1.87, O 1.90", "guest's_Bader_charge_e": 1.69, "cell's_moment_μB": 4.0, "guest's_Hirshfeld_moment_μB": 3.04, "highest_filled_level": {"over_the_film's_valence_edge_eV": -1.45, "share_on_the_guest": 0.52}, "lowest_empty_level": {"over_the_film's_valence_edge_eV": -0.44, "share_on_the_guest": 0.74}}}}}, "doubts": ["Some of these results are doubtful; see the notes after them."], "notes_on_the_results": {"doubts": ["At charge 0 in cell 2, the program questions the state or energy in DD-PBE0 (changed_orbitals).", "At charge 0, the cells' sites rank quite differently in PBEsol and DD-PBE0 than in r²SCAN, so the mean there is probably too high, and its levels unsure.", "At charge +3, the cells' sites rank quite differently in HSE06 and DD-PBE0 than in r²SCAN, so the mean there is probably too high, and its levels unsure."]}, "run_times": ["the guest's starting places, by geometry alone, 2 runs: 9 s each on 4 vCPUs (AMD EPYC).", "relaxations with a learned potential, and not DFT, 20 runs (109 atoms): 7 to 56 s each on one shared H100.", "relaxations at each charge, in r²SCAN at the searches' cutoff, in our DFT code, 2 runs (109 atoms): 339 to 400 s each on one H100.", "relaxations at each charge, in r²SCAN at the searches' cutoff, in our DFT code, 12 runs (109 atoms): 698 to 3,034 s each on 4 vCPUs (AMD EPYC, AMD EPYC 9755, Intel Xeon).", "relaxations of the film with the guest taken out, in r²SCAN at the searches' cutoff, in our DFT code, 8 runs (108 atoms): 198 to 1,308 s each on 4 vCPUs (AMD EPYC, AMD EPYC 9755, Intel Xeon).", "single points in r²SCAN, with the search for lower states, in our DFT code, 8 runs (108 atoms): 46 to 290 s each on 8 vCPUs (AMD EPYC, AMD EPYC 9755, Intel Xeon).", "single points in r²SCAN, then r²SCAN+rVV10, then PBEsol, with the search for lower states, in our DFT code, 12 runs (108 to 109 atoms): 43 to 524 s each on 8 vCPUs (AMD EPYC, AMD EPYC 9755).", "single points in HSE06, then DD-PBE0, with the search for lower states, in our DFT code, 2 runs (108 atoms): 13 to 14 s each on one H200.", "single points in HSE06, then DD-PBE0, with the search for lower states, in our DFT code, 10 runs (109 atoms): 35 to 76 s each on one H100.", "the free atom in r²SCAN, in our DFT code (1 atoms): 367 s on 8 vCPUs (AMD EPYC).", "the free atom in r²SCAN+rVV10, in our DFT code (1 atoms): 169 s on 8 vCPUs (AMD EPYC).", "the free atom in PBEsol, in our DFT code (1 atoms): 37 s on 8 vCPUs (AMD EPYC).", "the free atom in HSE06, in our DFT code (1 atoms): 197 s on 8 vCPUs (AMD EPYC).", "the free atom in DD-PBE0, in our DFT code (1 atoms): 201 s on 8 vCPUs (AMD EPYC).", "the guest's own crystal, relaxed in r²SCAN, in our DFT code (2 atoms): 24 s on 8 vCPUs (AMD EPYC).", "the guest's own crystal, relaxed in r²SCAN+rVV10, in our DFT code (2 atoms): 17 s on 8 vCPUs (AMD EPYC).", "the guest's own crystal, relaxed in PBEsol, in our DFT code (2 atoms): 10 s on 8 vCPUs (AMD EPYC)."]}